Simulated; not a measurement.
{"formula": "MgZnO2", "space_group": "R-3m", "property": "point defect", "of": {"defect": "Al on Mg's site"}, "method": {"name": "DD-RSH-CAM supercell at one k-point, with the atoms held where r²SCAN left them after a search in PBEsol, and corrected for its size", "program": "VASP 6.6.1, with our DFT code for the band gap and the permittivities, and pydefect 0.10.1 for the correction", "known_error": "Seventeen donors' levels were 0.19 eV from measured ones on average, but the six deeper than 0.1 eV were 0.4 off and the worst 1.7."}, "notes": ["Charges from +1 to −1 were calculated, in a supercell of 80 atoms whose images lie 9.9 Å apart. There, at one mean-value k-point, away from Γ, VASP relaxed nine defect structures with PBEsol, and then, with r²SCAN, the best at each charge that the defect held. A relaxation stops, often at its first step in the second functional, once it is predicted to gain under 4 meV more in the first or 8 meV in the second, and that gain is counted. One that runs out of steps may have up to 50 meV left. The size correction (after Kumagai and Oba) uses a static permittivity of 14.0 to 16.5 by axis.", "Only the nearest neighbours are listed, so longer bonds may be left out.", "The remaining notes are on the crystal's structure and ground state.", "The gap in r²SCAN is typically 20 to 30% too narrow, by our tests."], "caution": "Some of these results are doubtful; see the notes after them.", "values": {"host_band_gap_eV": 6.05, "stable_charges": [1, 0], "transition_levels": [{"charges": "+1/0", "above_valence_band_eV": 6.03, "below_conduction_band_eV": 0.02, "kind": "shallow donor"}]}, "structure": {"cell": {"a": 3.001, "c": 14.626}, "sites": [["Mg", "3a", 0, 0, 0], ["Zn", "3b", 0, 0, 0.5], ["O", "6c", 0, 0, 0.2523]], "relaxed_in": "r²SCAN", "starting_structure": "a calculated one from the Alexandria database"}, "ground_state": {"method": "r²SCAN", "program": "our DFT code", "energy_above_hull_meV_per_atom": 50, "magnetic_order": "none"}, "notes_on_the_results": {"notes": ["VASP then ran DD-RSH-CAM on two of the defect's structures and on the perfect cell, with the atoms held. Those are the states that were stable in r²SCAN or might become so, and the hybrid hasn't tested any other charge. The valence-band top is the perfect cell's highest level, moved by r²SCAN's step from its k-point to the true top, and the gap of 6.0 eV is DD-RSH-CAM's by our DFT code. DD-RSH-CAM's share of exact exchange falls from 100% at short range to 27% at long range, which is the inverse of the crystal's electronic permittivity, and is half way between at 0.3 Å.", "As the Fermi level rises through the gap, the defect's charge goes from +1 to 0. (+1/0) is shallow: no deeper state of its electron was found, and a hydrogen-like model with a calculated band mass of 0.3 free-electron masses binds it by roughly 0.017 eV. No negative state was found to be stable in the gap.", "Counting from the valence-band top, the study from r²SCAN's energies, in HSE06's gap of 4.5 eV, has (+1/0) shallow, about 0.017 eV from the conduction-band bottom by a hydrogen-like model.", "At a charge of +1, it has 6 O at 1.96 Å, where Mg had 6 O at 2.10 Å.", "In DD-RSH-CAM some of the charge is in a band at a charge of 0, so that state is left out.", "At a charge of −1 the extra electrons spread widely from each of the search's usual starting structures that settled in PBEsol, whose conduction band lies too low. So three distorted starting structures were relaxed again at a k-point where that band lies 1.14 eV higher. None gave a settled structure with those electrons localised in the gap. A DX centre isn't ruled out.", "These further numbers aren't settled. A state at a charge of 0 isn't counted, since some of the charge is in a band. If it is counted, then by DD-RSH-CAM's own states, at +1 and 0, (+1/0) lies 0.00 eV below the conduction-band bottom. The energy of so spread an electron depends on the cell. At its one k-point, the perfect crystal's lowest empty level lies 0.74 eV above the conduction-band bottom, and the electron gains up to 0.52 eV by exchange with itself.", "A shallow level's depth isn't the hybrid's own, since the model takes its mass and permittivity from the study in r²SCAN. In our tests on nine oxides of Zn, Cd or main-group metals, DD-RSH-CAM's gap was always wider than the measured one, by 0.7 eV on average. So this gap may be too wide, and levels may lie nearer one edge or both than is given."]}, "run_times": {"this_property": ["Our DFT code, r²SCAN DFPT permittivity and Born charges with their ground state (4 atoms, 256 k-points, further k-points of its own for the field's response): 11 s on 4 vCPUs (AMD EPYC).", "Our DFT code, RPA@r²SCAN dielectric matrix at one q-point with its ground state (4 atoms, 16 k-points, 341 empty bands, 150 eV screening cutoff): 3 s on 4 vCPUs (AMD EPYC).", "Our DFT code, DD-RSH-CAM single point (4 atoms, 196 k-points): 8 s on 16 vCPUs (AMD EPYC).", "Our DFT code, DD-RSH-CAM's screened stand-in single point with band energies (4 atoms, 196 k-points, bands at 2 k-points): 15 s on 16 vCPUs (AMD EPYC).", "Our DFT code, r²SCAN single point (4 atoms, 256 k-points): 5 s on 4 vCPUs (AMD EPYC).", "Our DFT code, HSE06 single point with band energies (4 atoms, 196 k-points, bands at 2 k-points): 9 s on 16 vCPUs (AMD EPYC).", "Our DFT code, r²SCAN single point with band energies (4 atoms, 500 k-points, bands at 4 k-points): 3 s on 4 vCPUs (AMD EPYC).", "Our DFT code, r²SCAN DFPT Γ-point phonons, permittivity and Born charges with their ground state (4 atoms, 256 k-points, further k-points of its own for the field's response): 10 s on 4 vCPUs (AMD EPYC).", "pydefect, finite-size charge corrections, 9 runs: 2 s each on 4 vCPUs (Intel Xeon), summing to 18 s.", "Its runs, timed or not, include those on the perfect crystal, and the semilocal search for the defect's structures."]}}